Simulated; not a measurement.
{"formula": "CdCO3", "space_group": "R-3c", "property": "the cohesive energy", "method": {"name": "diffusion Monte Carlo on cohesion, starting from the crystal as relaxed in r²SCAN", "program": "QMCPACK 4.4.0; Quantum ESPRESSO 7.5", "as_run": ["QMCPACK calculated the energy by diffusion Monte Carlo, with the nodes of LDA's orbitals, for the structure that r²SCAN relaxed, and moved no atom."], "by_quantity": ["cohesive energy: diffusion Monte Carlo"], "in_general": "Fixed-node diffusion Monte Carlo on LDA's orbitals with ccECP pseudopotentials, extrapolated from two supercells and two time steps, without vibrations or spin–orbit coupling. In our tests this set-up missed twelve simple crystals' measurements without zero-point energy (Goldzak et al., 2022) by 0.05 eV per atom on average and 0.12 at most. r²SCAN's average was 0.06. This set-up missed some compounds of Ti or later groups' metals by up to 0.8. Quantum ESPRESSO gives the crystal's orbitals and size corrections, and QMCPACK its energy. The free atoms are QMCPACK's on PySCF's orbitals, or PySCF's alone for H, Li, Be, Na and Mg. Our own scripts extrapolate the energies.", "caveats": ["The error is that of the walks' statistics and of the extrapolation from two supercells to an endless crystal, with an allowance for the fixed nodes and the pseudopotentials. That allowance, 0.06 eV per atom, mostly cancels between two forms of one formula. But a run scatters by about 0.02, or about its statistical error where that is larger, and such scatter doesn't cancel."]}, "notes": ["QMCPACK calculated the energy by diffusion Monte Carlo, with the nodes of LDA's orbitals, for the structure that r²SCAN relaxed, and moved no atom.", "The error is that of the walks' statistics and of the extrapolation from two supercells to an endless crystal, with an allowance for the fixed nodes and the pseudopotentials. That allowance, 0.06 eV per atom, mostly cancels between two forms of one formula. But a run scatters by about 0.02, or about its statistical error where that is larger, and such scatter doesn't cancel. The statistical error is a chosen aim, which longer walks would lower."], "values": {"cohesive_energy_by_diffusion_Monte_Carlo_in_eV_per_atom": 4.87, "correction_by_diffusion_Monte_Carlo_to_the_cohesive_energy_in_eV_per_atom": -0.08}, "structure": {"cell": {"a": 4.944, "c": 16.293}, "sites": [["Cd", "6b", 0, 0, 0], ["C", "6a", 0, 0, 0.25], ["O", "18e", 0.2601, 0, 0.25]], "relaxed_in": "r²SCAN", "starting_structure": "a measured one from the Crystallography Open Database"}, "notes_on_the_results": {"notes": ["Cohesive energy by diffusion Monte Carlo: 4.87 ± 0.08 eV per atom, from free atoms with the same pseudopotentials, without zero-point motion.", "r²SCAN itself gives 4.95 eV per atom, so the correction by diffusion Monte Carlo is −0.08 ± 0.08.", "The walks were in supercells of 10 and 30 atoms at a time step of 0.025 Ha⁻¹, and in the smaller at 0.05 too. Their cohesive energies were first corrected in LDA, by −0.028 and +0.008 eV per atom for their k-points, and by −0.797 and −0.266 for their size, after Kwee, Zhang and Krakauer (2008). The extrapolation to an endless crystal then changes the larger's by +0.035, and that to no time step by −0.033. The walks' statistics alone give an error of 0.033."], "on_the_method": {"uncertainty_of_the_calculation": {"cohesive energy": "0.08 eV per atom"}}}, "run_times": {"this_calculation": ["Quantum ESPRESSO, LDA ground states without and with the KZK finite-size correction (10 atoms, 144 k-points, 480 Ry cutoff): 13 min on 16 vCPUs (AMD EPYC)."]}}